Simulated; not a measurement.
{"formula": "YPSe3S", "space_group": "P-1", "property": "surface energy and band edges", "of": {"face": "(0 1 0)", "termination": "Se, with Se at 1.54 Å and PSe at 1.68 Å beneath it as cut"}, "method": {"name": "r²SCAN+rVV10 on a slab, with HSE06 for the band edges that are marked so", "program": "dft", "known_error": "In our tests on ten faces, ionisation energies were on average 0.4 eV off in HSE06 and 0.8 in r²SCAN, and up to 1.1 and 1.7 too low (MgO), and seven faces' affinities 0.3 and 0.4 eV off on average, and up to 0.9 and 1.2; the surface energy is untested."}, "notes": ["Layers, chains or molecules can stay where the learned potential left them, with forces under the limit, so the outer atoms' moves are unsure.", "The cut parts a slightly buckled plane of atoms, and a face that ends in the whole plane can have very different values.", "The cut breaks 4.3 Y–Se (2.99 Å) bonds per nm², for the two new faces together.", "The slab is bare and stoichiometric. A learned potential (PET-OMat) chose its cut and starting positions, from which r²SCAN+rVV10 relaxed it, with its middle held. A reconstruction may have been missed.", "The remaining notes are on the crystal's structure and ground state.", "The gap in r²SCAN+rVV10 is typically 20 to 30% too narrow, by our tests."], "structure": {"cell": {"a": 6.57, "b": 6.746, "c": 7.033, "alpha": 87.66, "beta": 87.79, "gamma": 84.62}, "sites": [["Y", "2i", 0.2059, 0.2075, 0.0619], ["P", "2i", 0.2987, 0.7579, 0.7956], ["Se", "2i", 0.104, 0.5129, 0.7518], ["Se", "2i", 0.3791, 0.7676, 0.1005], ["Se", "2i", 0.4315, 0.2573, 0.3902], ["S", "2i", 0.0945, 0.0055, 0.7461]], "relaxed_in": "r²SCAN+rVV10", "starting_structure": "a calculated one from the Open Quantum Materials Database", "slab": {"atoms": 36, "thickness_A": 20.1, "surface_cell": {"a": 6.57, "b": 7.03, "gamma": 92.2}}}, "values": {"surface_energy_J_per_m2": 0.26, "ionisation_energy_eV": 6.25, "electron_affinity_eV": 4.64, "ionisation_energy_hse06_eV": 6.57, "electron_affinity_hse06_eV": 4.4, "gap_at_face_eV": 1.61, "tensile_surface_stress_averaged_over_directions_N_per_m": -0.2, "outer_atoms_move_out_from_slab_middle_A": {"Se": -0.01}}, "ground_state": {"method": "r²SCAN+rVV10", "program": "dft", "energy_above_hull_meV_per_atom": 1, "magnetic_order": "none"}, "notes_on_the_results": {"notes": ["Another cut of this face gives 0.3 J/m²."]}, "run_times": {"this_property": ["The learned potential PET-OMat, first guess at the structure, which DFT may not use (12 atoms): 14 s on 4 vCPUs (AMD EPYC).", "The learned potential PET-OMat, screening and relaxations of candidate slabs, 3 runs (at most 128 atoms): from 56 s (1 face) to 5.4 min (15 faces) on 16 vCPUs (AMD EPYC), summing to 7.4 min.", "r²SCAN+rVV10 relaxation in a fixed cell, 10 runs (cell with vacuum): from 22 s (24 atoms, 9 k-points, 5 steps) to 47 s (60 atoms, 6 k-points, 5 steps) on 16 vCPUs, summing to 5.1 min.", "r²SCAN+rVV10 single point, 13 runs: from 7 s (12 atoms, 60 k-points) to 46 s (60 atoms, 12 k-points, cell with vacuum) on 16 vCPUs, summing to 4.4 min.", "r²SCAN+rVV10 single point, 5 runs: from 14 s (12 atoms, 48 k-points) to 22 s (24 atoms, 4 k-points, cell with vacuum) on 4 vCPUs (AMD EPYC), summing to 95 s.", "r²SCAN+rVV10 single point with band energies, 5 runs (12 k-points, cell with vacuum): from 33 s (36 atoms, bands at 20 k-points) to 80 s (60 atoms, bands at 17 k-points) on 16 vCPUs (AMD EPYC), summing to 4.6 min.", "r²SCAN+rVV10 single point with band energies, 2 runs (12 atoms, bands at 1 k-point): 9 s (24 k-points) and 13 s (36 k-points) on 4 vCPUs (AMD EPYC).", "HSE06 single point with band energies (12 atoms, 36 k-points, bands at 5 k-points): 31 s on 16 vCPUs (AMD EPYC).", "HSE06 single point, 5 runs (4 k-points, cell with vacuum): from 21 s (24 atoms) to 69 s (36 atoms) on 16 vCPUs (AMD EPYC), summing to 3.2 min.", "Together these used 6.9 vCPU-hours.", "These runs were for 5 cuts of its faces together."]}}